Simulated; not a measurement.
{"formula": "MnTe2O5", "space_group": "Pbcn", "property": "vacancy", "of": {"defect": "Te vacancy", "charge": 0}, "method": {"name": "r²SCAN+U (U = 1.7 eV on Mn) supercell, relaxed in a fixed cell", "program": "dft", "known_error": ""}, "notes": ["It is in an antiferromagnetic supercell of 128 atoms that repeats every 13.2 Å.", "No start put an electron or a hole on a chosen atom, so a lower state in which one is trapped may have been missed.", "In the compound the chemical potential of Te is at most its element's, and wherever it is lower, the vacancy costs less by as much.", "Only the neutral defect was calculated, though in a crystal with a gap a charged one may cost less.", "The values leave out spin–orbit coupling.", "The remaining notes are on the crystal's structure and ground state.", "A real form can lie above another if it is made at high pressure or temperature. DFT can also misrank two forms, as r²SCAN puts rutile above anatase, and hcp Co above bcc.", "In our tests on oxides of divalent Mn or Ni, the gap in r²SCAN with a U was mostly too narrow, by up to 1.8 eV.", "r²SCAN+U can choose the wrong magnetic order, or give one to a crystal that really has none."], "structure": {"cell": {"a": 7.362, "b": 10.95, "c": 6.164}, "sites": [["Mn", "4c", 0, 0.0572, 0.25], ["Te", "8d", 0.1316, 0.3445, 0.0163], ["O", "4c", 0, 0.4347, 0.25], ["O", "8d", 0.1554, 0.0656, 0.5488], ["O", "8d", 0.1935, 0.2101, 0.1876]], "relaxed_in": "r²SCAN+U (U = 1.7 eV on Mn)", "starting_structure": "a measured one from the Crystallography Open Database"}, "values": {"formation_energy_with_its_atom_put_in_its_element_eV": 3.61, "the_same_with_no_atom_moved_eV": 7.79, "element_as": "trigonal Te (space group P3_121)", "change_of_net_moment_muB": 2.0}, "ground_state": {"method": "r²SCAN+U", "program": "dft", "energy_above_hull_meV_per_atom": 13, "magnetic_order": "antiferromagnetic"}, "notes_on_the_results": {"notes": ["Relaxing moves the nearest atoms: 3 O by 0.37 Å outwards on average. The distances that shorten by 0.4 Å or more, to under 3.6 Å, are 1 O–Te from 2.47 to 1.96 Å, 1 O–Te from 3.08 to 2.55 Å, 1 O–Te from 3.35 to 2.94 Å, 1 Mn–O from 3.92 to 3.29 Å, 1 O–O from 3.45 to 2.93 Å and 1 O–O from 3.79 to 3.23 Å.", "The crystal's gap in r²SCAN+U is 2.19 eV, and the vacancy leaves 3.0 empty states in it, about 0.6 eV above the valence band, and 1.0 empty states in it, about 1.2 eV above the valence band.", "A learned potential (PET-OMat) gave DFT its first guess. It also pushed the atoms around this vacancy to look for other minima, and the lowest that it reached in that way led DFT to the same energy as another starting structure. From the undistorted crystal, DFT reached the same energy. Six further starting structures for DFT had a new bond between two of the vacancy's anions, or one anion moved into the empty site. Those gave no clearly lower form. Also relaxed: the same site from a starting structure with bonded anions, 0.66 eV higher (its largest move is O's 1.67 Å and its shortest new contact is O–O at 1.26 Å); the same site from a starting structure with an anion in the empty site, 0.94 eV higher (its largest move is O's 1.66 Å and its shortest new contact is O–O at 1.28 Å); the same site from a starting structure with an anion in the empty site, 1.23 eV higher (its largest move is O's 2.10 Å and its shortest new contact is O–O at 1.25 Å); the same site from a starting structure with bonded anions, 1.49 eV higher; the same site from a starting structure with bonded anions, 1.57 eV higher; the same site from a starting structure with an anion in the empty site, 2.47 eV higher.", "The remaining notes are on the crystal's structure and ground state.", "Another structure of this formula, a measured one (COD 9009835) in space group P4_2/nbc, lies 10 meV per atom below the crystal."]}, "run_times": {"this_property": ["The learned potential PET-OMat, relaxations of a supercell with a vacancy (127 atoms, 1 defect position): 4.2 min on 16 vCPUs (AMD EPYC).", "r²SCAN+U relaxation in a fixed cell, 10 runs (4 k-points, spin-polarised): from 3.1 min (128 atoms, 7 steps) to 11 min (127 atoms, 25 steps) on 16 vCPUs (AMD EPYC), summing to 65 min.", "r²SCAN+U single point, 4 runs (spin-polarised): from 12 s (32 atoms, 16 k-points) to 3.2 min (127 atoms, 4 k-points) on 16 vCPUs (AMD EPYC), summing to 6.8 min.", "Together these used 20 vCPU-hours.", "Its runs, timed or not, include those on the perfect crystal, but not any shared ones behind its element's energy."]}}